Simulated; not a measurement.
{"formula": "BaZnTiSe4", "space_group": "P4/nbm", "property": "phonon spectrum", "method": {"name": "harmonic phonons by finite displacements in r²SCAN+rVV10", "program": "The DFT code for the forces and phonopy 4.13 for the interpolation, with our own scripts for the force constants and sums", "known_error": "In our tests of r²SCAN on insulators without moments, the highest optical frequency at Γ, without any longitudinal shift, was typically 1.3% from the measured one (91 crystals) and the entropy at 298 K 1.2% (62), with nine in ten within about 6 and 4%, but one soft polar mode was 30% too low."}, "notes": ["The force constants are from frozen waves at 6 distinct wavevectors, on a superlattice that is at least 12 Å across.", "The LO–TO splitting is from Born charges and ε∞ found by perturbation theory with r²SCAN.", "The optical frequencies at Γ are without the shift of the longitudinal modes.", "The sums over the modes are given whether or not the crystal survives to each temperature, and leave out anharmonicity and thermal expansion.", "An instability between the calculated wavevectors could be missed, as could a weak one to a uniform strain.", "The Debye temperature is that of a Debye spectrum with the same mean frequency, and can lie far from the usual one, which rests on the sound waves.", "The dispersion's lines are in the reciprocal axes of the conventional cell, and run from Γ up to the wave that doubles the primitive cell. A point with * is interpolated, which is least sure for the lowest branches, and can make a real mode imaginary. At ζ = 0 the longitudinal modes have their shift for that direction.", "The remaining notes are on the crystal's structure and ground state.", "The gap in r²SCAN+rVV10 is typically 20 to 30% too narrow, by our tests."], "structure": {"origin_choice": 2, "cell": {"a": 8.209, "c": 6.042}, "sites": [["Ba", "2a", 0.25, 0.25, 0], ["Zn", "2d", 0.75, 0.25, 0.5], ["Ti", "2c", 0.75, 0.25, 0], ["Se", "8m", 0.0866, 0.9134, 0.2422]], "relaxed_in": "r²SCAN+rVV10", "starting_structure": "a calculated one, made by putting other elements into a structure from the Materials Project or the Crystallography Open Database and relaxing it with the learned potential PET-OMat"}, "values": {"has_imaginary_modes": false, "highest_frequency_cm-1": 365, "optical_frequencies_at_gamma_cm-1": [20, 49, 49, 63, 71, 72, 75, 75, 92, 94, 94, 98, 98, 100, 100, 105, 109, 109, 116, 118, 118, 142, 147, 160, 172, 172, 174, 184, 184, 208, 215, 223, 225, 341, 341, 350, 354, 354, 354], "highest_longitudinal_frequency_at_gamma_cm-1": 365, "frequencies_at_zone_boundary_cm-1": {"X": [31, 31, 32, 32, 54, 54, 58, 58, 78, 78, 79, 79, 93, 93, 95, 95, 103, 103, 108, 108, 111, 111, 122, 122, 144, 144, 166, 166, 178, 178, 181, 181, 212, 212, 225, 225, 345, 345, 353, 353, 354, 354], "A": [32, 32, 61, 61, 68, 68, 71, 71, 71, 71, 83, 83, 87, 87, 92, 92, 104, 104, 113, 113, 116, 116, 118, 118, 123, 123, 175, 175, 179, 179, 186, 186, 206, 206, 235, 235, 346, 346, 352, 352, 357, 357], "Z": [36, 36, 45, 55, 55, 60, 61, 61, 67, 67, 83, 96, 96, 97, 100, 101, 105, 106, 106, 108, 108, 116, 117, 117, 126, 126, 174, 175, 175, 185, 186, 186, 203, 211, 235, 241, 345, 345, 352, 352, 352, 363], "R": [41, 41, 47, 47, 61, 61, 69, 69, 72, 72, 82, 82, 89, 89, 101, 101, 106, 106, 108, 108, 116, 116, 121, 121, 122, 122, 175, 175, 180, 180, 185, 185, 206, 206, 236, 236, 349, 349, 350, 350, 357, 357], "M": [42, 42, 49, 49, 53, 53, 58, 58, 66, 66, 88, 88, 89, 89, 97, 97, 104, 104, 110, 110, 110, 110, 118, 118, 144, 144, 169, 169, 172, 172, 184, 184, 212, 212, 225, 225, 341, 341, 354, 354, 354, 354]}, "dispersion_cm-1": {"(ζ, 0, 0)": {"ζ = 0": [0, 0, 0, 20, 49, 49, 63, 71, 72, 75, 77, 92, 94, 94, 98, 98, 100, 103, 105, 109, 109, 116, 118, 131, 142, 147, 160, 172, 174, 176, 184, 184, 208, 215, 223, 225, 341, 350, 353, 353, 353, 354], "ζ = 1/4*": [17, 19, 27, 34, 44, 56, 60, 62, 74, 78, 80, 90, 91, 95, 95, 99, 100, 102, 107, 109, 109, 116, 118, 128, 143, 146, 162, 171, 174, 178, 182, 183, 209, 214, 224, 225, 342, 350, 352, 353, 353, 355], "ζ = 1/2": [31, 31, 32, 32, 54, 54, 58, 58, 78, 78, 79, 79, 93, 93, 95, 95, 103, 103, 108, 108, 111, 111, 122, 122, 144, 144, 166, 166, 178, 178, 181, 181, 212, 212, 225, 225, 345, 345, 353, 353, 354, 354]}, "(ζ, ζ, 0)": {"ζ = 0": [0, 0, 0, 20, 49, 49, 63, 71, 72, 75, 77, 92, 94, 94, 98, 98, 100, 103, 105, 109, 109, 116, 118, 131, 142, 147, 160, 172, 174, 176, 184, 184, 208, 215, 223, 225, 341, 350, 353, 353, 353, 354], "ζ = 1/4*": [26, 29, 32, 44, 50, 51, 60, 60, 70, 72, 86, 90, 92, 93, 94, 95, 99, 104, 108, 109, 109, 118, 118, 123, 143, 146, 164, 171, 172, 179, 181, 184, 210, 213, 224, 225, 341, 347, 351, 354, 355, 355], "ζ = 1/2": [42, 42, 49, 49, 53, 53, 58, 58, 66, 66, 88, 88, 89, 89, 97, 97, 104, 104, 110, 110, 110, 110, 118, 118, 144, 144, 169, 169, 172, 172, 184, 184, 212, 212, 225, 225, 341, 341, 354, 354, 354, 354]}, "(0, 0, ζ)": {"ζ = 0": [0, 0, 0, 20, 49, 49, 65, 71, 72, 75, 75, 92, 94, 94, 98, 98, 100, 100, 105, 109, 109, 116, 118, 118, 146, 147, 160, 172, 172, 174, 184, 184, 215, 223, 225, 229, 341, 341, 350, 353, 353, 365], "ζ = 1/4*": [23, 23, 35, 48, 50, 50, 68, 68, 75, 77, 81, 82, 82, 95, 98, 98, 102, 105, 105, 112, 112, 113, 124, 124, 129, 139, 173, 174, 174, 174, 185, 185, 209, 217, 230, 237, 343, 343, 351, 353, 353, 364], "ζ = 1/2": [36, 36, 45, 55, 55, 60, 61, 61, 67, 67, 83, 96, 96, 97, 100, 101, 105, 106, 106, 108, 108, 116, 117, 117, 126, 126, 174, 175, 175, 185, 186, 186, 203, 211, 235, 241, 345, 345, 352, 352, 352, 363]}}, "density_of_states": {"bin_width_cm-1": 20, "percent_of_modes": [0, 5, 8, 11, 15, 15, 6, 2, 8, 6, 5, 5, 0, 0, 0, 0, 0, 14, 1]}, "mean_frequency_cm-1": 150, "mean_frequency_by_element_cm-1": {"Ba": 79, "Zn": 144, "Ti": 282, "Se": 136}, "debye_temperature_of_the_mean_frequency_K": 288, "widest_gap_cm-1": 100, "branch_groups": [{"branches": 26, "range_cm-1": [0, 147], "kinetic_energy_percent": {"Se": 61, "Ba": 23, "Zn": 11}}, {"branches": 6, "range_cm-1": [160, 186], "kinetic_energy_percent": {"Se": 66, "Zn": 31}}, {"branches": 4, "range_cm-1": [203, 241], "kinetic_energy_percent": {"Se": 68, "Zn": 31}}, {"branches": 6, "range_cm-1": [341, 365], "kinetic_energy_percent": {"Ti": 73, "Se": 25}}], "zero_point_energy_meV_per_atom": 27.9, "vibrational_free_energy_meV_per_atom": {"50 K": 27, "100 K": 21, "200 K": -3, "298 K": -38, "600 K": -189, "1000 K": -449}, "vibrational_entropy_J_per_K_mol_atoms": {"50 K": 6.3, "100 K": 15.9, "200 K": 29.7, "298 K": 38.9, "600 K": 55.8, "1000 K": 68.4}, "isochoric_heat_capacity_J_per_K_mol_atoms": {"50 K": 10.2, "100 K": 17.3, "200 K": 22.1, "298 K": 23.5, "600 K": 24.6, "1000 K": 24.8}, "isochoric_specific_heat_at_298_K_J_per_g_K": 0.291, "mean_on_site_force_constant_N_per_m": {"Ba": 59, "Zn": 98, "Ti": 262, "Se": 114}, "rms_displacement_along_one_axis_at_298_K_Å": {"Ba": 0.13, "Zn": 0.124, "Ti": 0.102, "Se": 0.117}, "rms_displacement_along_one_axis_at_0_K_Å": {"Ba": 0.044, "Zn": 0.05, "Ti": 0.044, "Se": 0.046}, "rms_displacement_by_axis_at_298_K_Å": {"Ba": {"c": 0.165, "perpendicular to c": 0.108}, "Zn": {"c": 0.091, "perpendicular to c": 0.137}, "Ti": {"c": 0.088, "perpendicular to c": 0.108}, "Se": {"c": 0.106, "perpendicular to c": 0.122}}}, "ground_state": {"method": "r²SCAN+rVV10", "program": "dft", "energy_above_hull_meV_per_atom": 47, "magnetic_order": "none"}, "notes_on_the_results": {"notes": ["The zone's boundary is listed only where a wave doubles the cell. The softest mode there has 54% of its kinetic energy on Ba and 37% on Se, and moves the atoms mostly along c. Ba moves furthest."]}, "run_times": {"this_property": ["r²SCAN+rVV10 single point (14 atoms, 64 k-points): 24 s on 4 vCPUs (AMD EPYC).", "r²SCAN+rVV10 single point, 35 runs: from 16 s (14 atoms, 64 k-points) to 43 s (28 atoms, 32 k-points) on 16 vCPUs, summing to 18 min.", "r²SCAN DFPT permittivity and Born charges with their ground state (14 atoms, 48 k-points, further k-points of its own for the field's response): 25 s on 16 vCPUs (AMD EPYC).", "phonopy, phonon spectrum and thermal properties from given force constants (14 atoms): 2 s on 4 vCPUs (AMD EPYC).", "phonopy, phonon density of states from given force constants (14 atoms): 2 s on 4 vCPUs (AMD EPYC).", "phonopy, phonon dispersion from given force constants (14 atoms): 2 s on 4 vCPUs (AMD EPYC).", "Together these used 5.0 vCPU-hours."]}}